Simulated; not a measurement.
{"material": "amorphous La₀.₈Ti₀.₂O₁.₆ on InGaAs₂", "family": "amorphous insulators on silicon, germanium and other cubic channels", "design": {"channel": "InGaAs2", "host": "La", "guest": "Ti", "share": 0.2, "nitrogen": 0}, "what": "one periodic stack of amorphous La₀.₈Ti₀.₂O₁.₆ and InGaAs₂(001), with two interfaces", "formula": "Ga24In24La40Ti10As40O92", "method": "A stack is periodic, with two abrupt interfaces on InGaAs₂(001), and has no native oxide, interlayer, hydrogen or fixed charge. Both of the channel's faces end in Ga and In. The insulator has just enough extra anions to take the electrons of the faces' cut bonds. The channel is an unstrained, ordered cell of eight atoms, and not a random alloy. The insulator was melted and quenched between the faces by the learned potential PET-MAD, with every mass set to 25 u, under restraints that keep the channel whole, its back bonds free of anions, the anions apart and the film unpolarised. Then r²SCAN relaxed it for up to about eight steps at one k-point, with the channel's inner planes held, and lined up the two sides by the potentials at their atoms. The insulator's edges are medians over 6 cells of the glass alone, which PET-MAD quenched and r²SCAN relaxed. They are from PBE0 with 1/ε∞ of exact exchange, in one snapshot of PET-MAD's zero-point and 300 K vibrations. The channel's edges are HSE06's at r²SCAN's lattice, with the valence edge raised as spin–orbit coupling raises r²SCAN's. The code is our DFT code, but for the channel's lattice and spin–orbit shift and the glass's ε∞, which are VASP's.", "check_against_measurements": {"summary": "This method failed its check, against internal photoemission from one group on 12 channels and photoemission from seven groups on silicon. Between channels, a change in the insulator's conduction edge over the channel's valence edge was 0.68 eV off (root mean square), where 0.5 was allowed and predicting no change gives 0.70. A change of insulator was 0.69 eV off for electrons, against 0.64, and 0.87 for holes, against 0.92. Without silica, both were about twice as far off as predicting no change. Against internal photoemission, the conduction edges of insulators other than silica lay 0.5 eV too low on silicon, on average, and 0.5 eV too high on germanium. Barriers for holes were 0.7 eV too high on average, and Al₂O₃'s and HfO₂'s on silicon 0.9 to 2.3 eV too high. Nine of the alloy channels weren't compared, SiGe among them. The channel's gap, which the barrier for electrons subtracts, is unchecked, as are the density, the permittivity and the bonds.", "properties": {}}, "caveats": ["The potential feels no long-range field, and it sets where the ions near the interface end up, and so the interface's dipole. Melting eight pairs again in r²SCAN moved their mean barriers by up to 0.7 eV, and the standard errors leave that out.", "A stack has a gap if r²SCAN gives it over 0.3 eV at its one k-point. The others are averaged in, and the mean is unsound if they are the majority.", "By our own rule, a cell is partly crystallised if its cations' strongest Bragg peak is over half a perfect crystal's. Glassy ones have 0.15 to 0.4 of it, and some lie between.", "The hybrid's gaps of these glasses can miss those of real films by about 2 eV either way. Silica's is 9.9 eV against a measured 8.9 (Afanas'ev and Stesmans, 2000)."], "this_stack": {"electron_barrier_ev": 2.889, "hole_barrier_ev": 2.044, "r2scan_gap_at_one_k_point_ev": 1.538}, "mean_of_all_stacks": {"electron_barrier_ev": 2.928, "hole_barrier_ev": 2.005, "percent_with_a_gap": 100.0}, "partly_crystallised": false, "strongest_bragg_peak_of_the_cations": 0.287, "mean_atom_of_the_channel_faces": {"bonds_to_insulator_anions": 2.125, "bonds_to_insulator_cations": 0.062, "bonds_along_the_face": 0.0, "share_with_under_four_bonds": 0.0}, "largest_force_left_ev_angstrom": 0.101, "quench_ps": 14.1, "structure_from_learned_potential": {"lattice_angstrom": [[11.782, 0.0, 0.0], [0.0, 11.782, 0.0], [0.0, 0.0, 33.268]], "sites_fractional": [["Ga", 0.9734, 0.0026, 0.4422], ["In", 0.2731, 0.2782, 0.4453], ["Ga", 0.9854, 0.5202, 0.4482], ["In", 0.2917, 0.7861, 0.4308], ["Ga", 0.4994, 0.0161, 0.4296], ["In", 0.7165, 0.2277, 0.4438], ["Ga", 0.4997, 0.4674, 0.4456], ["In", 0.7578, 0.7819, 0.4381], ["As", 0.1068, 0.3823, 0.4068], ["As", 0.3793, 0.1462, 0.3936], ["As", 0.1127, 0.884, 0.4005], ["As", 0.3995, 0.6178, 0.4002], ["As", 0.6141, 0.3686, 0.3961], ["As", 0.8775, 0.1353, 0.3985], ["As", 0.6109, 0.8772, 0.392], ["As", 0.885, 0.6387, 0.3985], ["Ga", 0.0018, 0.2549, 0.3556], ["In", 0.2498, 0.0043, 0.3536], ["Ga", 0.0037, 0.7544, 0.3535], ["In", 0.2474, 0.5005, 0.3568], ["Ga", 0.5019, 0.2531, 0.3501], ["In", 0.7536, 0.0043, 0.3524], ["Ga", 0.5003, 0.7453, 0.3518], ["In", 0.7528, 0.5036, 0.3549], ["As", 0.1151, 0.125, 0.3099], ["As", 0.385, 0.375, 0.3099], ["As", 0.1151, 0.625, 0.3099], ["As", 0.385, 0.875, 0.3099], ["As", 0.6151, 0.125, 0.3099], ["As", 0.885, 0.375, 0.3099], ["As", 0.6151, 0.625, 0.3099], ["As", 0.885, 0.875, 0.3099], ["Ga", 0.0, 0.0, 0.2656], ["In", 0.25, 0.25, 0.2656], ["Ga", 0.0, 0.5, 0.2656], ["In", 0.25, 0.75, 0.2656], ["Ga", 0.5, 0.0, 0.2656], ["In", 0.75, 0.25, 0.2656], ["Ga", 0.5, 0.5, 0.2656], ["In", 0.75, 0.75, 0.2656], ["As", 0.1151, 0.375, 0.2213], ["As", 0.385, 0.125, 0.2213], ["As", 0.1151, 0.875, 0.2213], ["As", 0.385, 0.625, 0.2213], ["As", 0.6151, 0.375, 0.2213], ["As", 0.885, 0.125, 0.2213], ["As", 0.6151, 0.875, 0.2213], ["As", 0.885, 0.625, 0.2213], ["Ga", 0.0, 0.25, 0.1771], ["In", 0.25, 0.0, 0.1771], ["Ga", 0.0, 0.75, 0.1771], ["In", 0.25, 0.5, 0.1771], ["Ga", 0.5, 0.25, 0.1771], ["In", 0.75, 0.0, 0.1771], ["Ga", 0.5, 0.75, 0.1771], ["In", 0.75, 0.5, 0.1771], ["As", 0.1151, 0.125, 0.1328], ["As", 0.385, 0.375, 0.1328], ["As", 0.1151, 0.625, 0.1328], ["As", 0.385, 0.875, 0.1328], ["As", 0.6151, 0.125, 0.1328], ["As", 0.885, 0.375, 0.1328], ["As", 0.6151, 0.625, 0.1328], ["As", 0.885, 0.875, 0.1328], ["Ga", 0.0028, 0.9908, 0.0891], ["In", 0.2581, 0.2422, 0.0882], ["Ga", 0.9902, 0.5056, 0.089], ["In", 0.2567, 0.7437, 0.087], ["Ga", 0.5052, 0.9946, 0.0877], ["In", 0.7573, 0.2445, 0.0882], ["Ga", 0.5013, 0.4948, 0.0882], ["In", 0.7487, 0.7554, 0.0866], ["As", 0.0949, 0.3562, 0.0508], ["As", 0.3941, 0.1223, 0.0393], ["As", 0.1166, 0.8626, 0.0413], ["As", 0.3817, 0.6067, 0.0403], ["As", 0.6194, 0.3688, 0.0429], ["As", 0.8791, 0.0999, 0.0452], ["As", 0.5981, 0.8599, 0.0427], ["As", 0.8844, 0.6299, 0.0389], ["Ga", 0.0157, 0.2075, 0.007], ["In", 0.2554, 0.9842, 0.9994], ["Ga", 0.0295, 0.7269, 0.9919], ["In", 0.2158, 0.4866, 0.0095], ["Ga", 0.5413, 0.2265, 0.9948], ["In", 0.7195, 0.9986, 0.0013], ["Ga", 0.4788, 0.7179, 0.9863], ["In", 0.7178, 0.5247, 0.0003], ["O", 0.1537, 0.2588, 0.7288], ["La", 0.9939, 0.7514, 0.6328], ["O", 0.2754, 0.6378, 0.7723], ["O", 0.867, 0.9074, 0.4641], ["La", 0.0424, 0.7844, 0.8728], ["O", 0.6326, 0.3009, 0.6497], ["La", 0.2959, 0.2199, 0.9477], ["La", 0.8593, 0.9604, 0.727], ["La", 0.6489, 0.0059, 0.8963], ["O", 0.3889, 0.1258, 0.5998], ["O", 0.9526, 0.8705, 0.7898], ["O", 0.2477, 0.0982, 0.663], ["O", 0.5944, 0.3632, 0.5439], ["O", 0.0023, 0.4535, 0.6487], ["La", 0.6335, 0.3585, 0.9047], ["O", 0.6953, 0.7906, 0.496], ["La", 0.4142, 0.2331, 0.5367], ["O", 0.3776, 0.95, 0.5507], ["O", 0.6339, 0.1252, 0.9684], ["La", 0.8132, 0.9704, 0.6162], ["O", 0.6396, 0.1963, 0.8675], ["O", 0.6067, 0.5159, 0.4826], ["O", 0.7713, 0.9247, 0.9474], ["O", 0.8243, 0.3894, 0.8674], ["La", 0.2331, 0.9555, 0.6119], ["O", 0.219, 0.7757, 0.9018], ["La", 0.2683, 0.4414, 0.7305], ["La", 0.2869, 0.018, 0.8509], ["La", 0.2656, 0.0529, 0.7406], ["O", 0.5074, 0.6854, 0.5545], ["O", 0.1315, 0.1284, 0.9807], ["Ti", 0.2227, 0.574, 0.8176], ["La", 0.0017, 0.1861, 0.5429], ["O", 0.6686, 0.0589, 0.7238], ["La", 0.2428, 0.5733, 0.9188], ["La", 0.4881, 0.8172, 0.5115], ["O", 0.9803, 0.7781, 0.942], ["O", 0.0982, 0.5494, 0.7259], ["O", 0.6078, 0.0441, 0.6267], ["O", 0.8338, 0.0586, 0.88], ["Ti", 0.029, 0.2143, 0.7591], ["O", 0.8203, 0.5937, 0.6378], ["O", 0.8739, 0.6886, 0.8647], ["La", 0.8188, 0.2085, 0.8353], ["O", 0.2895, 0.7491, 0.4931], ["O", 0.0582, 0.0467, 0.7269], ["La", 0.5634, 0.9196, 0.6851], ["O", 0.2739, 0.1911, 0.8813], ["O", 0.1364, 0.0641, 0.5619], ["O", 0.6127, 0.8995, 0.564], ["Ti", 0.7257, 0.4493, 0.5101], ["Ti", 0.9019, 0.4861, 0.6085], ["La", 0.0446, 0.152, 0.6665], ["La", 0.62, 0.4653, 0.7833], ["O", 0.1303, 0.1409, 0.7986], ["O", 0.1805, 0.921, 0.7874], ["Ti", 0.343, 0.8483, 0.9252], ["O", 0.7183, 0.8294, 0.7447], ["O", 0.8295, 0.5785, 0.7716], ["La", 0.9244, 0.5248, 0.8283], ["O", 0.3586, 0.3236, 0.6735], ["Ti", 0.5138, 0.013, 0.5848], ["O", 0.0332, 0.0745, 0.4863], ["La", 0.6671, 0.6977, 0.5977], ["O", 0.098, 0.7808, 0.54], ["O", 0.5819, 0.6769, 0.8025], ["O", 0.4475, 0.9404, 0.7413], ["O", 0.2747, 0.7805, 0.707], ["O", 0.3702, 0.1023, 0.7982], ["O", 0.5725, 0.1139, 0.5486], ["La", 0.6946, 0.2533, 0.5885], ["O", 0.3972, 0.8563, 0.979], ["O", 0.9433, 0.7629, 0.7018], ["O", 0.5335, 0.7059, 0.6944], ["O", 0.9858, 0.3378, 0.7905], ["O", 0.0871, 0.6591, 0.8164], ["O", 0.8757, 0.3411, 0.5872], ["La", 0.4584, 0.5073, 0.5559], ["O", 0.2695, 0.1709, 0.4947], ["O", 0.0035, 0.5725, 0.58], ["O", 0.6153, 0.0817, 0.4612], ["O", 0.9303, 0.2638, 0.7153], ["La", 0.5648, 0.0857, 0.7846], ["O", 0.2297, 0.4296, 0.7995], ["O", 0.8545, 0.7932, 0.5791], ["Ti", 0.3074, 0.233, 0.6338], ["O", 0.6631, 0.971, 0.8239], ["Ti", 0.0432, 0.9951, 0.8019], ["O", 0.7045, 0.464, 0.7132], ["La", 0.9764, 0.0764, 0.9213], ["O", 0.4094, 0.6844, 0.9336], ["La", 0.7454, 0.6753, 0.7055], ["La", 0.1895, 0.4835, 0.6143], ["La", 0.4448, 0.7316, 0.7546], ["La", 0.7818, 0.7316, 0.9328], ["O", 0.0692, 0.9814, 0.857], ["La", 0.1013, 0.7422, 0.7483], ["La", 0.9517, 0.4, 0.9245], ["O", 0.9184, 0.0984, 0.7834], ["O", 0.7282, 0.8284, 0.6545], ["La", 0.728, 0.2375, 0.7052], ["O", 0.2505, 0.5674, 0.5537], ["O", 0.2214, 0.3993, 0.9522], ["O", 0.3282, 0.57, 0.6585], ["O", 0.621, 0.6592, 0.9722], ["O", 0.3487, 0.3518, 0.5887], ["O", 0.1603, 0.2767, 0.6224], ["O", 0.2705, 0.9906, 0.9343], ["La", 0.7467, 0.7966, 0.8145], ["O", 0.8592, 0.5078, 0.4816], ["O", 0.396, 0.3829, 0.4749], ["La", 0.2103, 0.9815, 0.5062], ["O", 0.4626, 0.4915, 0.7435], ["O", 0.1227, 0.609, 0.9755], ["O", 0.7784, 0.4855, 0.943], ["O", 0.0751, 0.6049, 0.4839], ["O", 0.8389, 0.0942, 0.559], ["O", 0.5769, 0.4806, 0.8575], ["O", 0.0988, 0.4885, 0.8733], ["O", 0.77, 0.2971, 0.4979], ["La", 0.5181, 0.6629, 0.8709], ["La", 0.7301, 0.9887, 0.5126], ["O", 0.8507, 0.0921, 0.6678], ["O", 0.0237, 0.9463, 0.6324], ["Ti", 0.3258, 0.7309, 0.6595], ["O", 0.6653, 0.792, 0.8826], ["O", 0.4312, 0.894, 0.8836], ["O", 0.3297, 0.5981, 0.8548], ["O", 0.4779, 0.2989, 0.9506], ["O", 0.6703, 0.2678, 0.7756], ["Ti", 0.1801, 0.6674, 0.52], ["La", 0.1511, 0.2987, 0.8444], ["La", 0.5256, 0.463, 0.6725], ["O", 0.1976, 0.7476, 0.6289], ["La", 0.903, 0.6826, 0.5255], ["O", 0.9328, 0.2424, 0.9611], ["O", 0.5636, 0.5384, 0.6125], ["O", 0.9999, 0.2357, 0.8825], ["La", 0.9329, 0.4623, 0.7183], ["O", 0.4062, 0.8573, 0.6375], ["O", 0.3897, 0.9269, 0.4557], ["O", 0.7647, 0.5468, 0.5524]]}, "structure_after_r2scan": {"lattice_angstrom": [[11.782, 0.0, 0.0], [0.0, 11.782, 0.0], [0.0, 0.0, 33.268]], "sites_fractional": [["Ga", 0.9793, 0.0017, 0.4423], ["In", 0.2763, 0.2831, 0.4466], ["Ga", 0.9864, 0.5246, 0.4491], ["In", 0.2969, 0.789, 0.4317], ["Ga", 0.5013, 0.0199, 0.4304], ["In", 0.7196, 0.2311, 0.445], ["Ga", 0.5035, 0.4719, 0.4467], ["In", 0.7621, 0.7829, 0.4394], ["As", 0.1068, 0.3828, 0.4076], ["As", 0.3801, 0.1491, 0.3944], ["As", 0.1159, 0.8817, 0.4008], ["As", 0.4015, 0.6199, 0.4002], ["As", 0.6156, 0.3699, 0.3968], ["As", 0.8794, 0.1358, 0.3994], ["As", 0.6116, 0.877, 0.3934], ["As", 0.8872, 0.6408, 0.3984], ["Ga", 0.0024, 0.255, 0.356], ["In", 0.2507, 0.0054, 0.3543], ["Ga", 0.0051, 0.7553, 0.3534], ["In", 0.2476, 0.5008, 0.3577], ["Ga", 0.5032, 0.2544, 0.3506], ["In", 0.7541, 0.0048, 0.3534], ["Ga", 0.5018, 0.7467, 0.352], ["In", 0.7542, 0.5048, 0.3556], ["As", 0.1151, 0.125, 0.3099], ["As", 0.385, 0.375, 0.3099], ["As", 0.1151, 0.625, 0.3099], ["As", 0.385, 0.875, 0.3099], ["As", 0.6151, 0.125, 0.3099], ["As", 0.885, 0.375, 0.3099], ["As", 0.6151, 0.625, 0.3099], ["As", 0.885, 0.875, 0.3099], ["Ga", 0.0, 0.0, 0.2656], ["In", 0.25, 0.25, 0.2656], ["Ga", 0.0, 0.5, 0.2656], ["In", 0.25, 0.75, 0.2656], ["Ga", 0.5, 0.0, 0.2656], ["In", 0.75, 0.25, 0.2656], ["Ga", 0.5, 0.5, 0.2656], ["In", 0.75, 0.75, 0.2656], ["As", 0.1151, 0.375, 0.2213], ["As", 0.385, 0.125, 0.2213], ["As", 0.1151, 0.875, 0.2213], ["As", 0.385, 0.625, 0.2213], ["As", 0.6151, 0.375, 0.2213], ["As", 0.885, 0.125, 0.2213], ["As", 0.6151, 0.875, 0.2213], ["As", 0.885, 0.625, 0.2213], ["Ga", 0.0, 0.25, 0.1771], ["In", 0.25, 0.0, 0.1771], ["Ga", 0.0, 0.75, 0.1771], ["In", 0.25, 0.5, 0.1771], ["Ga", 0.5, 0.25, 0.1771], ["In", 0.75, 0.0, 0.1771], ["Ga", 0.5, 0.75, 0.1771], ["In", 0.75, 0.5, 0.1771], ["As", 0.1151, 0.125, 0.1328], ["As", 0.385, 0.375, 0.1328], ["As", 0.1151, 0.625, 0.1328], ["As", 0.385, 0.875, 0.1328], ["As", 0.6151, 0.125, 0.1328], ["As", 0.885, 0.375, 0.1328], ["As", 0.6151, 0.625, 0.1328], ["As", 0.885, 0.875, 0.1328], ["Ga", 0.0031, 0.9909, 0.089], ["In", 0.259, 0.2419, 0.0884], ["Ga", 0.9904, 0.5061, 0.0893], ["In", 0.2557, 0.7448, 0.0866], ["Ga", 0.505, 0.9959, 0.0876], ["In", 0.7573, 0.2449, 0.0881], ["Ga", 0.5018, 0.4947, 0.0882], ["In", 0.7484, 0.7555, 0.0868], ["As", 0.0961, 0.3574, 0.0531], ["As", 0.3963, 0.1247, 0.0409], ["As", 0.1155, 0.8657, 0.0419], ["As", 0.3834, 0.608, 0.0418], ["As", 0.6206, 0.371, 0.044], ["As", 0.8804, 0.1014, 0.046], ["As", 0.5973, 0.8601, 0.044], ["As", 0.8855, 0.6303, 0.0409], ["Ga", 0.0188, 0.2112, 0.0085], ["In", 0.2574, 0.9878, 0.0011], ["Ga", 0.0283, 0.7271, 0.9935], ["In", 0.218, 0.4864, 0.0114], ["Ga", 0.5435, 0.2283, 0.9963], ["In", 0.7224, 0.9968, 0.0025], ["Ga", 0.4775, 0.7223, 0.9876], ["In", 0.7173, 0.5289, 0.0018], ["O", 0.1606, 0.2656, 0.7313], ["La", 0.9951, 0.7566, 0.6342], ["O", 0.2806, 0.6502, 0.7738], ["O", 0.8743, 0.9059, 0.4647], ["La", 0.0401, 0.7913, 0.8736], ["O", 0.6432, 0.309, 0.6492], ["La", 0.2988, 0.2223, 0.9475], ["La", 0.8642, 0.9667, 0.7263], ["La", 0.655, 0.0127, 0.897], ["O", 0.3958, 0.1322, 0.6004], ["O", 0.9546, 0.8761, 0.7911], ["O", 0.2525, 0.1044, 0.6634], ["O", 0.6025, 0.3723, 0.5439], ["O", 0.0106, 0.4613, 0.6483], ["La", 0.6342, 0.371, 0.9045], ["O", 0.7056, 0.79, 0.4979], ["La", 0.4176, 0.2399, 0.5377], ["O", 0.3854, 0.957, 0.5509], ["O", 0.6336, 0.123, 0.9721], ["La", 0.8189, 0.9782, 0.6159], ["O", 0.646, 0.204, 0.8713], ["O", 0.6073, 0.525, 0.4838], ["O", 0.7719, 0.9248, 0.9491], ["O", 0.824, 0.3976, 0.8678], ["La", 0.2389, 0.9612, 0.6131], ["O", 0.2115, 0.7811, 0.9079], ["La", 0.2708, 0.4494, 0.7306], ["La", 0.2865, 0.0234, 0.8506], ["La", 0.267, 0.0636, 0.7409], ["O", 0.5117, 0.6948, 0.5555], ["O", 0.1361, 0.1328, 0.9838], ["Ti", 0.225, 0.5831, 0.8178], ["La", 0.0083, 0.1911, 0.5419], ["O", 0.6716, 0.0662, 0.7232], ["La", 0.2391, 0.5785, 0.9207], ["La", 0.496, 0.8218, 0.5114], ["O", 0.9765, 0.7729, 0.944], ["O", 0.0951, 0.5557, 0.7306], ["O", 0.6126, 0.0494, 0.6261], ["O", 0.839, 0.0623, 0.8816], ["Ti", 0.031, 0.2218, 0.7594], ["O", 0.827, 0.5947, 0.6404], ["O", 0.8743, 0.6936, 0.8653], ["La", 0.821, 0.2145, 0.8357], ["O", 0.2976, 0.7489, 0.4931], ["O", 0.0595, 0.0577, 0.7271], ["La", 0.5671, 0.9276, 0.6842], ["O", 0.2737, 0.1965, 0.8819], ["O", 0.1426, 0.0706, 0.5625], ["O", 0.6208, 0.9086, 0.5627], ["Ti", 0.7273, 0.4551, 0.511], ["Ti", 0.9082, 0.4921, 0.6079], ["La", 0.0489, 0.162, 0.6662], ["La", 0.6232, 0.4715, 0.7833], ["O", 0.1321, 0.1469, 0.8003], ["O", 0.1823, 0.9292, 0.7878], ["Ti", 0.3399, 0.8517, 0.927], ["O", 0.7197, 0.8396, 0.7455], ["O", 0.8236, 0.5886, 0.7733], ["La", 0.9263, 0.5302, 0.8275], ["O", 0.3671, 0.324, 0.6762], ["Ti", 0.5205, 0.0224, 0.5832], ["O", 0.0399, 0.0746, 0.4858], ["La", 0.6719, 0.7046, 0.5987], ["O", 0.1048, 0.7868, 0.5384], ["O", 0.5802, 0.6881, 0.8023], ["O", 0.4505, 0.948, 0.7404], ["O", 0.2717, 0.7867, 0.7076], ["O", 0.3741, 0.107, 0.7988], ["O", 0.5797, 0.1245, 0.5481], ["La", 0.7044, 0.2599, 0.5882], ["O", 0.3916, 0.8586, 0.9823], ["O", 0.9459, 0.7692, 0.7034], ["O", 0.5434, 0.7105, 0.6948], ["O", 0.9869, 0.3401, 0.7934], ["O", 0.0887, 0.6661, 0.8184], ["O", 0.889, 0.3443, 0.5872], ["La", 0.4642, 0.5154, 0.5559], ["O", 0.2698, 0.1802, 0.4967], ["O", 0.0083, 0.5812, 0.5805], ["O", 0.6181, 0.0843, 0.4617], ["O", 0.9355, 0.2758, 0.7159], ["La", 0.5681, 0.0903, 0.7836], ["O", 0.233, 0.4385, 0.8004], ["O", 0.8586, 0.7979, 0.58], ["Ti", 0.315, 0.2396, 0.635], ["O", 0.6672, 0.9812, 0.8252], ["Ti", 0.0446, 0.0024, 0.8027], ["O", 0.7049, 0.4669, 0.7146], ["La", 0.9828, 0.0846, 0.9218], ["O", 0.4097, 0.6906, 0.9355], ["La", 0.746, 0.6831, 0.7071], ["La", 0.1947, 0.4906, 0.6147], ["La", 0.4479, 0.7412, 0.7534], ["La", 0.7796, 0.732, 0.9322], ["O", 0.072, 0.9868, 0.8581], ["La", 0.1026, 0.7518, 0.75], ["La", 0.9517, 0.4049, 0.9247], ["O", 0.9208, 0.1045, 0.7837], ["O", 0.7354, 0.8374, 0.6555], ["La", 0.7335, 0.2441, 0.7057], ["O", 0.2558, 0.5724, 0.5537], ["O", 0.2254, 0.4026, 0.955], ["O", 0.3248, 0.5727, 0.6625], ["O", 0.6214, 0.6643, 0.9759], ["O", 0.3579, 0.3597, 0.5907], ["O", 0.1684, 0.2862, 0.6242], ["O", 0.2758, 0.9983, 0.9366], ["La", 0.7487, 0.8031, 0.8147], ["O", 0.861, 0.5156, 0.4824], ["O", 0.3996, 0.3876, 0.4756], ["La", 0.2164, 0.9849, 0.5067], ["O", 0.4644, 0.4952, 0.7438], ["O", 0.123, 0.6096, 0.9797], ["O", 0.777, 0.493, 0.9447], ["O", 0.0798, 0.6054, 0.4843], ["O", 0.8437, 0.1006, 0.5581], ["O", 0.575, 0.4934, 0.8583], ["O", 0.0965, 0.4923, 0.8767], ["O", 0.7752, 0.3037, 0.498], ["La", 0.5124, 0.6762, 0.8693], ["La", 0.7371, 0.9945, 0.512], ["O", 0.8544, 0.1041, 0.667], ["O", 0.027, 0.9528, 0.6339], ["Ti", 0.3222, 0.7345, 0.6605], ["O", 0.6642, 0.7994, 0.8832], ["O", 0.4226, 0.891, 0.8831], ["O", 0.3243, 0.6072, 0.8576], ["O", 0.4816, 0.3012, 0.9529], ["O", 0.6749, 0.2732, 0.7775], ["Ti", 0.1848, 0.6704, 0.5195], ["La", 0.1524, 0.3062, 0.844], ["La", 0.5297, 0.4661, 0.6727], ["O", 0.1969, 0.7495, 0.629], ["La", 0.9071, 0.6903, 0.5258], ["O", 0.9368, 0.2488, 0.9635], ["O", 0.5641, 0.5488, 0.6133], ["O", 0.0023, 0.244, 0.8841], ["La", 0.9336, 0.4742, 0.7155], ["O", 0.4047, 0.8581, 0.6396], ["O", 0.3905, 0.9319, 0.4566], ["O", 0.7703, 0.5495, 0.5541]]}, "definitions": "The barrier for holes is the channel's valence edge less the insulator's, and that for electrons is the insulator's conduction edge less the channel's. By our own rule, the glass's valence edge passes over one filled level for every 20 anions, which in oxides usually puts it 0.2 to 0.7 eV under the highest, and with nitrogen can put it further. Its conduction edge passes over up to as many empty levels that are spread over fewer than ten atoms.", "run_times": ["r²SCAN and HSE06 on the channel's crystal in our DFT code (8 atoms): 279 s on 16 vCPUs (AMD EPYC).", "melt, quench and vibrations of the glass with PET-MAD, 6 runs (91 atoms): 893 to 1,368 s each on 4 vCPUs (AMD EPYC, Intel Xeon).", "r²SCAN relaxation of the glass in our DFT code, 6 runs (91 atoms): 183 to 804 s each on 16 vCPUs (AMD EPYC, Intel Xeon).", "levels of the glass in our DFT code, once with HSE06 and twice with dielectric-dependent PBE0, 6 runs (91 atoms): 216 to 385 s each on 16 vCPUs (AMD EPYC).", "melt and quench of the insulator on the channel with PET-MAD, 10 runs (230 atoms): 538 to 1,530 s each on 16 vCPUs (AMD EPYC, Intel Xeon).", "r²SCAN relaxation of the stack in our DFT code, 10 runs (230 atoms): 314 to 923 s each on 16 vCPUs (AMD EPYC)."]}